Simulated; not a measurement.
{"material": "WIr₃ on CdS(10-10)", "family": "metallic compounds on III–V and II–VI semiconductors", "design": {"semiconductor": "CdS", "face": "(10-10)", "contact": "WIr3"}, "name": "WIr₃ on CdS(10-10)", "semiconductor": "CdS", "semiconductor_face": "(10-10)", "contact": "WIr3", "contact_structure": "relaxed from COD 1538094", "contact_space_group": "P6_3/mmc", "spin": "none, so any magnetic order is left out", "terminating_element": null, "segregated_element": null, "method": "Periodic cells of alternating semiconductor and contact, each with two interfaces and its own orientation of the contact, which takes the strain. The learned potential PET-MAD chose each cell's endings and arrangement. Our DFT code then relaxed all but the semiconductor's middle in r²SCAN (PAW, 480 eV). A barrier joins r²SCAN's Fermi level to the bulk's HSE06 band edges through the electrostatic potential in that middle, with spin–orbit coupling in the valence edge. It and the interface energy are means of the cell's two interfaces. The interface energy is against the bulk semiconductor and the strained contact, whose strain energy is the learned potential's, at the chemical potentials given, which are in the middle of any range that is left free, and against the pure element for any added atoms. That with no reservoir has each cell at the potentials that favour it least, of those that the two crystals allow. A relaxation has settled once its forces are under 0.12 eV/Å and the next step promises under 0.03 eV, or once they are under 0.35 eV/Å and two steps have gained under 0.03 eV.", "check_against_measurements": {"summary": "This method failed its comparison with measurements on such contacts. Against 47 published barriers of cleanly laid contacts on III–V crystals, nearly all pure metals and two on an antimony-covered face, it was 0.30 eV off (root mean square), and 0.19 eV too low on average. The difference between two contacts on one crystal was 0.22 eV off, which is worse than the 0.17 eV of predicting none, though the difference between two semiconductors under one metal did beat that. These compounds, the ordered alloys and interface energies are unchecked. So these values are this method's, and aren't known to be a real contact's.", "properties": {}}, "notes": ["every interface is clean and at 0 K; the search lets the outer 3 to 4 Å of each crystal mix, which for a reactive metal can take up most or all of the contact, as that may be only 11 Å thick", "the search is short and can miss the lowest arrangement, and the barriers have no image lowering or band bending", "the k-mesh is shifted to leave out the zone's centre, so states at a band's very edge aren't sampled; a negative barrier means that the Fermi level lies in the band, and its size is rough", "VASP supplied the band edges' small steps from the k-mesh to the true extrema, and the spin–orbit shift", "the comparison with measurements above has no II–VI crystal; in a separate one, electron barriers on ZnS, ZnTe and CdTe were nearly 0.4 eV too low"], "caution": "Some of these results are doubtful; see the notes after them.", "electron_barrier_eV": 0.18, "hole_barrier_eV": 1.98, "hse06_band_gap_eV": 2.16, "interface_energy_J_per_m2": 1.6, "interface_energy_with_no_reservoir_J_per_m2": 1.96, "values_are": "means over the cells", "cells_without_a_result": 0, "barrier_standard_error_eV": 0.22, "barrier_standard_error_is": "from the difference between a cell's two interfaces", "chemical_potentials_against_the_elements_eV": {"Cd": -0.81, "S": -0.81, "W": -0.73, "Ir": -0.24}, "cells": [{"contact_face": "(10-11)", "contact_strains_percent": [4.5, 0.9], "area_angstrom2": 113.1, "formula": "Cd48Ir84S51W24", "electron_barrier_eV": 0.24, "hole_barrier_eV": 1.92, "interface_energy_J_per_m2": 1.6, "rough_electron_barriers_at_the_semiconductors_upper_and_lower_faces_from_the_field_in_its_middle_eV": [0.44, 0.04], "depth_of_the_deepest_atom_whose_bonding_differs_from_the_bulks_angstrom": 3.4, "k_mesh": [4, 4, 1], "largest_force_eV_per_angstrom": 0.096, "relaxation_settled": true, "thickest_mixed_layer_angstrom": 0.0, "contact_atoms": 108, "contact_atoms_over_3.6_angstrom_from_the_semiconductors": 69, "structure_from_the_learned_potential": {"lattice_angstrom": [[8.341, 6.778, 0.0], [-8.341, 6.778, 0.0], [1.421, -3.025, 36.379]], "species": ["Ir", "Ir", "Ir", "Ir", "Ir", "Ir", "Ir", "Ir", "Ir", "W", "W", "W", "Ir", "Ir", "Ir", "W", "W", "W", "Ir", "Ir", "Ir", "Ir", "Ir", "Ir", "Ir", "Ir", "Ir", "Ir", "Ir", "Ir", "S", "S", "S", "S", "Cd", "Cd", "Cd", "Cd", "S", "S", "Cd", "S", "Cd", "S", "Cd", "S", "Cd", "Cd", "S", "Cd", "S", "Cd", "S", "Cd", "S", "Cd", "S", "Cd", "S", "Cd", "S", "Cd", "S", "Cd", "S", "Cd", "S", "Cd", "S", "Cd", "S", "Cd", "S", "Cd", "S", "Cd", "S", "Cd", "S", "Cd", "S", "Cd", "S", "Cd", "S", "Cd", "S", "Cd", "S", "Cd", "S", "Cd", "S", "Cd", "S", "Cd", "S", "Cd", "S", "Cd", "S", "Cd", "S", "Cd", "S", "Cd", "S", "Cd", "S", "Cd", "S", "Cd", "Cd", "S", "S", "S", "S", "Cd", "Cd", "S", "S", "S", "Cd", "Cd", "Cd", "Cd", "S", "S", "S", "Ir", "Ir", "Ir", "Ir", "Ir", "Ir", "Ir", "Ir", "Ir", "Ir", "Ir", "Ir", "W", "W", "W", "Ir", "Ir", "Ir", "W", "W", "W", "Ir", "Ir", "Ir", "Ir", "Ir", "Ir", "Ir", "Ir", "Ir", "Ir", "Ir", "Ir", "Ir", "Ir", "Ir", "Ir", "Ir", "Ir", "W", "W", "W", "W", "W", "W", "Ir", "Ir", "Ir", "Ir", "Ir", "Ir", "Ir", "Ir", "Ir", "Ir", "Ir", "Ir", "Ir", "Ir", "Ir", "Ir", "Ir", "Ir", "W", "W", "W", "W", "W", "W", "Ir", "Ir", "Ir", "Ir", "Ir", "Ir", "Ir", "Ir", "Ir"], "cartesian_positions_angstrom": [[5.483, 9.067, -14.742], [-0.047, 2.31, -14.713], [2.726, 9.077, -14.713], [-0.075, 9.108, -14.685], [-2.837, 9.112, -14.682], [2.702, 2.303, -14.674], [-1.461, 6.983, -13.67], [4.111, 6.952, -13.662], [-7.019, 6.968, -13.648], [-4.233, 6.952, -13.65], [6.907, 6.969, -13.615], [1.312, 6.966, -13.576], [-1.428, 10.92, -13.066], [1.343, 4.112, -13.065], [-4.221, 4.062, -13.067], [-1.47, 4.178, -13.037], [1.326, 10.887, -13.021], [4.082, 4.11, -12.921], [5.494, 8.757, -12.098], [2.716, 8.74, -12.064], [-0.124, 2.034, -12.062], [-2.836, 8.684, -12.058], [-0.086, 8.721, -12.04], [-5.683, 8.664, -12.011], [5.556, 5.987, -11.67], [-5.547, 5.857, -11.676], [-2.9, 5.941, -11.646], [2.668, 5.986, -11.633], [-0.096, 5.918, -11.576], [0.008, 12.805, -11.473], [-4.24, 9.972, -10.692], [-1.486, 7.431, -10.372], [6.706, 7.611, -10.383], [-6.655, 7.265, -10.25], [-1.333, 10.676, -10.249], [1.211, 3.915, -10.206], [-1.937, 3.806, -10.16], [1.673, 10.387, -10.142], [3.157, 7.595, -10.04], [-2.075, 10.999, -7.869], [2.018, 6.777, -7.893], [2.016, 4.208, -7.834], [-2.071, 6.764, -7.807], [2.061, 10.945, -7.763], [6.217, 6.776, -7.83], [-2.104, 4.213, -7.742], [-6.256, 6.707, -7.707], [0.004, 3.365, -6.565], [-0.025, 0.82, -6.637], [-4.191, 3.306, -6.581], [4.154, 7.558, -6.624], [4.142, 3.428, -6.654], [-4.157, 7.632, -6.673], [-0.056, 10.169, -6.572], [-0.0, 7.619, -6.639], [4.17, 6.781, -4.214], [4.17, 4.226, -4.214], [0.0, 6.781, -4.214], [0.0, 4.226, -4.214], [0.0, 0.003, -4.214], [0.0, 11.004, -4.214], [-4.17, 6.781, -4.214], [-4.17, 4.226, -4.214], [2.085, 3.392, -3.01], [-6.256, 7.615, -3.01], [-2.085, 3.392, -3.01], [6.256, 7.615, -3.01], [-2.085, 10.169, -3.01], [-2.085, 7.615, -3.01], [2.085, 10.169, -3.01], [2.085, 7.615, -3.01], [6.256, 6.781, -0.602], [-2.085, 11.004, -0.602], [2.085, 6.781, -0.602], [2.085, 4.226, -0.602], [-6.256, 6.781, -0.602], [2.085, 11.004, -0.602], [-2.085, 6.781, -0.602], [-2.085, 4.226, -0.602], [4.17, 3.392, 0.602], [-4.17, 7.615, 0.602], [0.0, 3.392, 0.602], [0.0, 0.837, 0.602], [0.0, 10.169, 0.602], [0.0, 7.615, 0.602], [-4.17, 3.392, 0.602], [4.17, 7.615, 0.602], [0.0, 0.003, 3.01], [0.0, 11.004, 3.01], [4.17, 6.781, 3.01], [4.17, 4.226, 3.01], [-4.17, 6.781, 3.01], [-4.17, 4.226, 3.01], [0.0, 6.781, 3.01], [0.0, 4.226, 3.01], [-2.085, 10.169, 4.214], [-2.085, 7.615, 4.214], [2.085, 3.392, 4.214], [-6.256, 7.615, 4.214], [2.085, 10.169, 4.214], [2.085, 7.615, 4.214], [-2.085, 3.392, 4.214], [6.256, 7.615, 4.214], [-6.297, 6.712, 6.57], [2.181, 10.945, 6.665], [6.302, 6.713, 6.574], [-2.189, 10.948, 6.66], [-2.2, 6.874, 6.678], [-2.037, 4.328, 6.544], [2.196, 6.875, 6.68], [2.028, 4.33, 6.543], [-0.005, 10.036, 7.598], [-0.004, 3.372, 7.661], [0.006, 0.86, 7.771], [-4.339, 7.718, 7.836], [4.342, 7.702, 7.85], [-0.003, 7.54, 7.843], [-3.996, 3.471, 7.949], [3.986, 3.493, 7.954], [-0.049, 11.405, 9.756], [-2.938, 5.12, 9.786], [2.876, 5.142, 9.795], [-4.98, 7.095, 10.212], [5.035, 7.108, 10.223], [0.101, 0.303, 10.265], [-0.016, 7.074, 10.291], [-0.041, 3.155, 10.509], [-2.817, 9.664, 10.592], [2.744, 9.658, 10.59], [-1.472, 4.698, 11.637], [1.407, 4.7, 11.638], [1.361, 11.373, 11.654], [-1.429, 11.374, 11.662], [-4.203, 4.682, 11.715], [4.137, 4.688, 11.717], [-1.449, 1.909, 12.134], [1.387, 1.919, 12.146], [-1.41, 8.651, 12.234], [1.347, 8.653, 12.234], [-4.193, 8.722, 12.252], [4.127, 8.713, 12.25], [-5.595, 6.463, 13.106], [5.528, 6.462, 13.112], [-0.035, 6.457, 13.143], [-0.035, 13.262, 13.153], [-2.824, 6.494, 13.193], [2.757, 6.493, 13.197], [-0.034, 10.436, 13.718], [-2.809, 3.671, 13.721], [2.743, 3.681, 13.727], [-0.031, 3.677, 13.718], [2.74, 10.465, 13.786], [-2.802, 10.464, 13.791], [-1.413, 1.53, 14.8], [1.347, 1.53, 14.802], [-1.429, 8.296, 14.853], [1.362, 8.299, 14.853], [-4.198, 8.313, 14.858], [4.132, 8.31, 14.858], [-1.42, 12.338, 15.305], [-4.218, 5.552, 15.317], [1.35, 5.539, 15.314], [4.15, 5.551, 15.321], [1.354, 12.337, 15.302], [-1.42, 5.539, 15.312], [2.745, 3.387, 16.39], [-0.033, 10.172, 16.392], [-2.809, 3.388, 16.388], [-2.81, 10.153, 16.414], [2.745, 10.155, 16.41], [-0.034, 3.374, 16.378], [-5.603, 7.351, 16.91], [-0.034, 7.348, 16.923], [5.535, 7.35, 16.912], [-2.811, 7.333, 16.953], [2.748, 7.331, 16.949], [-0.032, 0.573, 16.92], [1.349, 11.965, 17.984], [-1.423, 5.182, 17.985], [4.132, 5.18, 17.99], [-4.204, 5.186, 17.989], [1.36, 5.182, 17.989], [-1.416, 11.968, 17.985], [-1.417, 9.187, 18.523], [4.14, 9.19, 18.518], [1.356, 2.413, 18.509], [-4.211, 9.184, 18.519], [1.351, 9.186, 18.516], [-1.422, 2.417, 18.507], [-5.588, 7.03, 19.566], [-0.034, 7.027, 19.576], [5.527, 7.041, 19.557], [-2.816, 7.036, 19.598], [2.742, 7.024, 19.588], [-0.028, 0.257, 19.574], [2.746, 10.999, 20.108], [-0.032, 4.224, 20.1], [-2.818, 10.984, 20.101], [-2.81, 4.211, 20.102], [2.743, 4.2, 20.118], [-0.026, 10.974, 20.112], [1.359, 8.818, 21.182], [-1.423, 2.046, 21.176], [-4.195, 8.816, 21.189], [4.125, 8.83, 21.193], [1.36, 2.04, 21.178], [-1.428, 8.826, 21.199]]}, "structure_relaxed_in_r2scan": {"lattice_angstrom": [[8.341, 6.778, 0.0], [-8.341, 6.778, 0.0], [1.416, -3.052, 36.322]], "species": ["Ir", "Ir", "Ir", "Ir", "Ir", "Ir", "Ir", "Ir", "Ir", "W", "W", "W", "Ir", "Ir", "Ir", "W", "W", "W", "Ir", "Ir", "Ir", "Ir", "Ir", "Ir", "Ir", "Ir", "Ir", "Ir", "Ir", "Ir", "S", "S", "S", "S", "Cd", "Cd", "Cd", "Cd", "S", "S", "Cd", "S", "Cd", "S", "Cd", "S", "Cd", "Cd", "S", "Cd", "S", "Cd", "S", "Cd", "S", "Cd", "S", "Cd", "S", "Cd", "S", "Cd", "S", "Cd", "S", "Cd", "S", "Cd", "S", "Cd", "S", "Cd", "S", "Cd", "S", "Cd", "S", "Cd", "S", "Cd", "S", "Cd", "S", "Cd", "S", "Cd", "S", "Cd", "S", "Cd", "S", "Cd", "S", "Cd", "S", "Cd", "S", "Cd", "S", "Cd", "S", "Cd", "S", "Cd", "S", "Cd", "S", "Cd", "S", "Cd", "S", "Cd", "Cd", "S", "S", "S", "S", "Cd", "Cd", "S", "S", "S", "Cd", "Cd", "Cd", "Cd", "S", "S", "S", "Ir", "Ir", "Ir", "Ir", "Ir", "Ir", "Ir", "Ir", "Ir", "Ir", "Ir", "Ir", "W", "W", "W", "Ir", "Ir", "Ir", "W", "W", "W", "Ir", "Ir", "Ir", "Ir", "Ir", "Ir", "Ir", "Ir", "Ir", "Ir", "Ir", "Ir", "Ir", "Ir", "Ir", "Ir", "Ir", "Ir", "W", "W", "W", "W", "W", "W", "Ir", "Ir", "Ir", "Ir", "Ir", "Ir", "Ir", "Ir", "Ir", "Ir", "Ir", "Ir", "Ir", "Ir", "Ir", "Ir", "Ir", "Ir", "W", "W", "W", "W", "W", "W", "Ir", "Ir", "Ir", "Ir", "Ir", "Ir", "Ir", "Ir", "Ir"], "cartesian_positions_angstrom": [[5.485, 9.104, -14.75], [-0.025, 2.342, -14.703], [2.747, 9.098, -14.707], [-0.085, 9.159, -14.683], [-2.824, 9.148, -14.689], [2.704, 2.339, -14.684], [-1.455, 7.025, -13.692], [4.11, 7.001, -13.655], [-6.999, 7.004, -13.676], [-4.228, 6.946, -13.6], [6.936, 6.988, -13.585], [1.312, 6.989, -13.541], [-1.421, 10.972, -13.1], [1.34, 4.176, -13.097], [-4.213, 4.108, -13.1], [-1.458, 4.184, -13.013], [1.336, 10.897, -12.999], [4.094, 4.128, -12.918], [5.494, 8.776, -12.106], [2.742, 8.742, -12.064], [-0.126, 2.078, -12.045], [-2.843, 8.676, -12.05], [-0.074, 8.74, -12.052], [-5.659, 8.656, -12.022], [5.521, 5.998, -11.68], [-5.571, 5.867, -11.66], [-2.861, 5.935, -11.648], [2.679, 5.998, -11.628], [-0.096, 5.937, -11.588], [0.026, 12.791, -11.499], [-4.242, 9.98, -10.69], [-1.501, 7.385, -10.36], [6.717, 7.654, -10.403], [-6.667, 7.233, -10.236], [-1.347, 10.685, -10.277], [1.228, 3.896, -10.234], [-1.952, 3.81, -10.168], [1.68, 10.433, -10.174], [3.216, 7.594, -10.018], [-2.083, 10.996, -7.85], [1.997, 6.793, -7.941], [2.004, 4.218, -7.817], [-2.091, 6.732, -7.817], [2.05, 10.908, -7.743], [6.222, 6.778, -7.857], [-2.105, 4.181, -7.716], [-6.243, 6.668, -7.714], [0.01, 3.344, -6.567], [-0.016, 0.802, -6.636], [-4.197, 3.278, -6.581], [4.153, 7.534, -6.62], [4.131, 3.428, -6.668], [-4.162, 7.628, -6.666], [-0.071, 10.151, -6.576], [-0.018, 7.605, -6.642], [4.17, 6.781, -4.214], [4.17, 4.226, -4.214], [0.0, 6.781, -4.214], [0.0, 4.226, -4.214], [0.0, 0.003, -4.214], [0.0, 11.004, -4.214], [-4.17, 6.781, -4.214], [-4.17, 4.226, -4.214], [2.085, 3.392, -3.01], [-6.256, 7.615, -3.01], [-2.085, 3.392, -3.01], [6.256, 7.615, -3.01], [-2.085, 10.169, -3.01], [-2.085, 7.615, -3.01], [2.085, 10.169, -3.01], [2.085, 7.615, -3.01], [6.256, 6.781, -0.602], [-2.085, 11.004, -0.602], [2.085, 6.781, -0.602], [2.085, 4.226, -0.602], [-6.256, 6.781, -0.602], [2.085, 11.004, -0.602], [-2.085, 6.781, -0.602], [-2.085, 4.226, -0.602], [4.17, 3.392, 0.602], [-4.17, 7.615, 0.602], [0.0, 3.392, 0.602], [0.0, 0.837, 0.602], [0.0, 10.169, 0.602], [0.0, 7.615, 0.602], [-4.17, 3.392, 0.602], [4.17, 7.615, 0.602], [0.0, 0.003, 3.01], [0.0, 11.004, 3.01], [4.17, 6.781, 3.01], [4.17, 4.226, 3.01], [-4.17, 6.781, 3.01], [-4.17, 4.226, 3.01], [0.0, 6.781, 3.01], [0.0, 4.226, 3.01], [-2.085, 10.169, 4.214], [-2.085, 7.615, 4.214], [2.085, 3.392, 4.214], [-6.256, 7.615, 4.214], [2.085, 10.169, 4.214], [2.085, 7.615, 4.214], [-2.085, 3.392, 4.214], [6.256, 7.615, 4.214], [-6.289, 6.708, 6.572], [2.179, 10.945, 6.668], [6.286, 6.709, 6.574], [-2.195, 10.948, 6.665], [-2.199, 6.881, 6.7], [-2.056, 4.337, 6.545], [2.189, 6.882, 6.704], [2.043, 4.339, 6.543], [-0.009, 10.083, 7.674], [-0.006, 3.414, 7.673], [-0.0, 0.901, 7.696], [-4.352, 7.729, 7.845], [4.346, 7.719, 7.855], [-0.007, 7.569, 7.871], [-4.001, 3.499, 8.007], [3.984, 3.511, 8.015], [-0.04, 11.52, 9.793], [-2.932, 5.164, 9.822], [2.879, 5.174, 9.825], [-5.014, 7.098, 10.232], [5.02, 7.104, 10.243], [0.033, 0.395, 10.226], [-0.026, 7.061, 10.323], [-0.032, 3.216, 10.497], [-2.819, 9.709, 10.58], [2.757, 9.709, 10.577], [-1.469, 4.672, 11.658], [1.412, 4.674, 11.659], [1.357, 11.357, 11.688], [-1.419, 11.356, 11.693], [-4.206, 4.664, 11.723], [4.146, 4.67, 11.728], [-1.422, 1.884, 12.142], [1.367, 1.892, 12.152], [-1.436, 8.634, 12.226], [1.377, 8.633, 12.227], [-4.16, 8.691, 12.243], [4.098, 8.689, 12.241], [-5.588, 6.486, 13.098], [5.529, 6.485, 13.1], [-0.029, 6.474, 13.129], [-0.03, 13.256, 13.158], [-2.814, 6.484, 13.22], [2.757, 6.487, 13.224], [-0.029, 10.38, 13.695], [-2.81, 3.641, 13.695], [2.751, 3.647, 13.699], [-0.029, 3.65, 13.735], [2.74, 10.43, 13.803], [-2.798, 10.43, 13.805], [-1.403, 1.511, 14.795], [1.342, 1.51, 14.796], [-1.43, 8.269, 14.846], [1.371, 8.268, 14.848], [-4.192, 8.285, 14.849], [4.133, 8.281, 14.849], [-1.424, 12.325, 15.285], [-4.224, 5.546, 15.304], [1.348, 5.527, 15.303], [4.16, 5.54, 15.308], [1.363, 12.325, 15.285], [-1.407, 5.528, 15.302], [2.748, 3.373, 16.367], [-0.03, 10.148, 16.373], [-2.809, 3.375, 16.363], [-2.808, 10.157, 16.393], [2.75, 10.158, 16.391], [-0.031, 3.375, 16.357], [-5.6, 7.339, 16.877], [-0.031, 7.334, 16.893], [5.542, 7.337, 16.879], [-2.813, 7.306, 16.932], [2.753, 7.302, 16.932], [-0.03, 0.541, 16.906], [1.35, 11.944, 17.953], [-1.425, 5.163, 17.954], [4.133, 5.162, 17.964], [-4.196, 5.161, 17.959], [1.363, 5.162, 17.963], [-1.409, 11.945, 17.955], [-1.417, 9.181, 18.482], [4.147, 9.184, 18.484], [1.363, 2.41, 18.476], [-4.208, 9.185, 18.483], [1.356, 9.179, 18.481], [-1.421, 2.412, 18.477], [-5.586, 7.042, 19.515], [-0.037, 7.043, 19.524], [5.522, 7.047, 19.513], [-2.813, 7.021, 19.572], [2.748, 7.005, 19.563], [-0.02, 0.244, 19.544], [2.75, 10.994, 20.064], [-0.032, 4.213, 20.058], [-2.814, 10.977, 20.068], [-2.804, 4.2, 20.072], [2.745, 4.198, 20.088], [-0.022, 10.972, 20.086], [1.374, 8.826, 21.124], [-1.404, 2.029, 21.131], [-4.18, 8.813, 21.134], [4.116, 8.816, 21.14], [1.346, 2.039, 21.127], [-1.434, 8.824, 21.138]]}}, {"contact_face": "(20-21)", "contact_strains_percent": [5.9, -3.1], "area_angstrom2": 113.1, "formula": "Cd48Ir84S54W28", "electron_barrier_eV": 0.12, "hole_barrier_eV": 2.04, "interface_energy_J_per_m2": 1.6, "rough_electron_barriers_at_the_semiconductors_upper_and_lower_faces_from_the_field_in_its_middle_eV": [-0.27, 0.52], "depth_of_the_deepest_atom_whose_bonding_differs_from_the_bulks_angstrom": 3.8, "k_mesh": [4, 4, 1], "largest_force_eV_per_angstrom": 0.087, "relaxation_settled": true, "thickest_mixed_layer_angstrom": 0.0, "contact_atoms": 112, "contact_atoms_over_3.6_angstrom_from_the_semiconductors": 76, "structure_from_the_learned_potential": {"lattice_angstrom": [[8.341, 6.778, 0.0], [-8.341, 6.778, 0.0], [-7.015, -0.402, 37.255]], "species": ["Ir", "W", "Ir", "W", "Ir", "Ir", "Ir", "Ir", "Ir", "Ir", "Ir", "W", "Ir", "W", "Ir", "Ir", "Ir", "Ir", "Ir", "Ir", "Ir", "Ir", "W", "Ir", "Ir", "Ir", "Ir", "Ir", "Ir", "W", "W", "W", "S", "S", "S", "S", "S", "S", "S", "Cd", "Cd", "Cd", "S", "S", "S", "Cd", "S", "Cd", "Cd", "Cd", "Cd", "S", "Cd", "S", "Cd", "S", "Cd", "S", "Cd", "S", "Cd", "S", "Cd", "S", "Cd", "S", "Cd", "S", "Cd", "S", "Cd", "S", "Cd", "S", "Cd", "S", "Cd", "S", "Cd", "S", "Cd", "S", "Cd", "S", "Cd", "S", "Cd", "S", "Cd", "S", "Cd", "S", "Cd", "S", "Cd", "S", "Cd", "S", "Cd", "S", "Cd", "S", "Cd", "S", "Cd", "S", "Cd", "S", "Cd", "S", "Cd", "S", "Cd", "S", "Cd", "S", "Cd", "S", "Cd", "S", "S", "Cd", "Cd", "Cd", "Cd", "Cd", "S", "Cd", "S", "S", "S", "S", "S", "S", "Ir", "Ir", "Ir", "Ir", "Ir", "Ir", "W", "W", "W", "W", "Ir", "Ir", "Ir", "Ir", "Ir", "Ir", "Ir", "Ir", "Ir", "Ir", "Ir", "W", "W", "Ir", "Ir", "Ir", "Ir", "W", "Ir", "W", "Ir", "Ir", "W", "W", "Ir", "Ir", "Ir", "Ir", "Ir", "Ir", "Ir", "Ir", "Ir", "Ir", "Ir", "Ir", "W", "W", "W", "W", "Ir", "Ir", "Ir", "Ir", "Ir", "Ir", "Ir", "Ir", "Ir", "Ir", "Ir", "Ir", "W", "W", "W", "W", "Ir", "Ir", "Ir", "Ir", "Ir", "Ir", "Ir", "Ir", "Ir", "Ir", "Ir", "Ir", "W", "W"], "cartesian_positions_angstrom": [[-1.108, 12.398, -14.694], [-1.135, 5.612, -14.635], [3.078, 9.04, -14.715], [-5.306, 8.978, -14.614], [5.148, 7.365, -14.671], [1.019, 3.987, -14.673], [-3.154, 7.385, -14.661], [0.947, 10.687, -14.643], [-2.822, 10.146, -14.348], [1.365, 6.755, -14.328], [-6.961, 6.761, -14.276], [-4.903, 5.062, -14.234], [-2.754, 3.414, -14.278], [-0.71, 1.695, -14.219], [3.52, 5.156, -14.298], [-0.709, 8.488, -14.282], [3.369, 7.367, -12.683], [-0.849, 10.706, -12.66], [1.315, 2.177, -12.587], [-0.731, 3.918, -12.581], [-2.886, 5.525, -12.572], [-4.94, 7.229, -12.563], [1.261, 8.988, -12.481], [3.757, 3.258, -12.324], [3.762, 10.029, -12.316], [7.903, 6.627, -12.302], [-0.285, 6.62, -12.274], [1.654, 11.726, -12.275], [5.855, 8.394, -12.261], [5.358, 5.633, -12.275], [1.78, 4.935, -12.259], [-2.402, 8.402, -12.253], [-2.696, 10.425, -10.936], [-0.411, 8.387, -10.801], [-3.464, 6.905, -10.726], [3.337, 6.043, -10.74], [2.2, 10.146, -10.646], [0.061, 4.977, -10.601], [6.427, 6.938, -10.542], [-6.83, 6.954, -10.408], [-2.645, 3.631, -10.356], [2.146, 2.833, -9.971], [-2.171, 4.109, -7.93], [2.122, 4.011, -7.756], [-2.01, 10.862, -7.877], [-6.28, 6.837, -7.748], [2.08, 11.118, -7.69], [2.177, 6.51, -7.709], [6.288, 6.526, -7.687], [-2.076, 6.59, -7.575], [-0.08, 3.389, -6.618], [-0.081, 0.866, -6.594], [-4.278, 3.4, -6.612], [4.198, 7.588, -6.692], [4.346, 3.388, -6.591], [-4.136, 7.612, -6.624], [0.049, 10.196, -6.634], [0.079, 7.546, -6.717], [4.17, 6.781, -4.214], [4.17, 4.226, -4.214], [0.0, 6.781, -4.214], [0.0, 4.226, -4.214], [0.0, 0.003, -4.214], [0.0, 11.004, -4.214], [-4.17, 6.781, -4.214], [-4.17, 4.226, -4.214], [2.085, 3.392, -3.01], [-6.256, 7.615, -3.01], [-2.085, 3.392, -3.01], [6.256, 7.615, -3.01], [-2.085, 10.169, -3.01], [-2.085, 7.615, -3.01], [2.085, 10.169, -3.01], [2.085, 7.615, -3.01], [6.256, 6.781, -0.602], [-2.085, 11.004, -0.602], [2.085, 6.781, -0.602], [2.085, 4.226, -0.602], [-6.256, 6.781, -0.602], [2.085, 11.004, -0.602], [-2.085, 6.781, -0.602], [-2.085, 4.226, -0.602], [4.17, 3.392, 0.602], [-4.17, 7.615, 0.602], [0.0, 3.392, 0.602], [0.0, 0.837, 0.602], [0.0, 10.169, 0.602], [0.0, 7.615, 0.602], [-4.17, 3.392, 0.602], [4.17, 7.615, 0.602], [0.0, 0.003, 3.01], [0.0, 11.004, 3.01], [4.17, 6.781, 3.01], [4.17, 4.226, 3.01], [-4.17, 6.781, 3.01], [-4.17, 4.226, 3.01], [0.0, 6.781, 3.01], [0.0, 4.226, 3.01], [-2.085, 10.169, 4.214], [-2.085, 7.615, 4.214], [2.085, 3.392, 4.214], [-6.256, 7.615, 4.214], [2.085, 10.169, 4.214], [2.085, 7.615, 4.214], [-2.085, 3.392, 4.214], [6.256, 7.615, 4.214], [-6.179, 6.824, 6.652], [1.97, 11.013, 6.7], [6.422, 6.727, 6.569], [-2.083, 10.961, 6.717], [-2.232, 6.823, 6.562], [-2.327, 4.276, 6.513], [2.166, 6.654, 6.553], [1.995, 4.148, 6.718], [4.046, 9.9, 7.548], [0.065, 1.121, 7.63], [-0.05, 9.949, 7.816], [0.005, 7.463, 7.627], [-4.225, 10.203, 7.88], [4.294, 7.39, 7.784], [-4.146, 7.658, 7.976], [-0.253, 3.765, 7.973], [-0.593, 6.299, 9.775], [0.123, 1.119, 10.052], [-2.155, 4.142, 10.105], [4.833, 7.161, 10.238], [3.86, 9.782, 10.268], [-3.432, 7.14, 10.361], [4.376, 3.992, 10.551], [-6.019, 5.821, 10.602], [1.965, 7.191, 10.71], [-0.338, 9.153, 10.712], [-1.063, 12.118, 10.939], [0.902, 3.676, 11.032], [2.694, 10.748, 12.09], [6.855, 7.394, 12.159], [-1.383, 7.563, 12.169], [0.742, 5.797, 12.249], [-3.428, 9.258, 12.277], [2.816, 4.133, 12.311], [5.007, 9.292, 12.349], [0.811, 12.691, 12.388], [5.297, 5.205, 12.521], [1.162, 8.6, 12.5], [-0.946, 10.323, 12.61], [-0.934, 3.521, 12.565], [-5.113, 6.941, 12.59], [3.23, 6.855, 12.636], [1.154, 1.84, 12.59], [-2.989, 5.244, 12.633], [3.152, 9.092, 14.234], [1.104, 10.834, 14.257], [5.226, 7.4, 14.292], [-1.042, 12.465, 14.306], [-3.09, 7.47, 14.268], [-5.161, 9.12, 14.25], [-1.008, 5.766, 14.232], [1.087, 4.07, 14.335], [-0.602, 8.558, 14.624], [-2.673, 10.269, 14.662], [1.475, 6.863, 14.662], [-4.769, 5.156, 14.553], [-2.708, 3.447, 14.67], [-0.613, 1.77, 14.577], [3.561, 5.169, 14.681], [-6.881, 6.855, 14.695], [1.384, 8.992, 16.388], [5.554, 5.61, 16.412], [-2.795, 5.596, 16.367], [1.378, 2.216, 16.372], [-0.679, 10.703, 16.376], [3.481, 7.323, 16.384], [-4.861, 7.304, 16.379], [-0.709, 3.903, 16.384], [3.854, 10.1, 16.701], [8.035, 6.726, 16.716], [1.78, 11.814, 16.718], [5.947, 8.427, 16.713], [-0.324, 6.713, 16.709], [3.853, 3.315, 16.719], [-2.398, 8.421, 16.719], [1.762, 5.029, 16.731], [-4.558, 5.48, 18.445], [-0.392, 2.095, 18.441], [-0.388, 8.864, 18.441], [3.779, 5.476, 18.445], [-6.638, 7.189, 18.442], [-2.475, 3.801, 18.442], [-2.48, 10.574, 18.451], [1.685, 7.185, 18.458], [-2.081, 6.61, 18.784], [2.085, 3.218, 18.788], [-4.173, 8.321, 18.797], [-0.006, 4.933, 18.793], [2.078, 9.981, 18.801], [6.248, 6.597, 18.807], [-0.002, 11.697, 18.8], [4.166, 8.31, 18.806], [-2.165, 8.761, 20.534], [1.992, 5.367, 20.544], [-6.335, 5.354, 20.517], [-2.172, 1.961, 20.515], [4.089, 3.707, 20.519], [-0.076, 7.077, 20.536], [-0.083, 0.292, 20.539], [-4.25, 3.688, 20.538], [0.311, 9.872, 20.856], [4.474, 6.473, 20.866], [-1.783, 11.585, 20.868], [2.391, 8.197, 20.872], [-3.874, 6.472, 20.87], [0.29, 3.08, 20.861], [-5.948, 8.185, 20.855], [-1.775, 4.813, 20.855]]}, "structure_relaxed_in_r2scan": {"lattice_angstrom": [[8.341, 6.778, 0.0], [-8.341, 6.778, 0.0], [-6.989, -0.372, 37.24]], "species": ["Ir", "W", "Ir", "W", "Ir", "Ir", "Ir", "Ir", "Ir", "Ir", "Ir", "W", "Ir", "W", "Ir", "Ir", "Ir", "Ir", "Ir", "Ir", "Ir", "Ir", "W", "Ir", "Ir", "Ir", "Ir", "Ir", "Ir", "W", "W", "W", "S", "S", "S", "S", "S", "S", "S", "Cd", "Cd", "Cd", "S", "S", "S", "Cd", "S", "Cd", "Cd", "Cd", "Cd", "S", "Cd", "S", "Cd", "S", "Cd", "S", "Cd", "S", "Cd", "S", "Cd", "S", "Cd", "S", "Cd", "S", "Cd", "S", "Cd", "S", "Cd", "S", "Cd", "S", "Cd", "S", "Cd", "S", "Cd", "S", "Cd", "S", "Cd", "S", "Cd", "S", "Cd", "S", "Cd", "S", "Cd", "S", "Cd", "S", "Cd", "S", "Cd", "S", "Cd", "S", "Cd", "S", "Cd", "S", "Cd", "S", "Cd", "S", "Cd", "S", "Cd", "S", "Cd", "S", "Cd", "S", "Cd", "S", "S", "Cd", "Cd", "Cd", "Cd", "Cd", "S", "Cd", "S", "S", "S", "S", "S", "S", "Ir", "Ir", "Ir", "Ir", "Ir", "Ir", "W", "W", "W", "W", "Ir", "Ir", "Ir", "Ir", "Ir", "Ir", "Ir", "Ir", "Ir", "Ir", "Ir", "W", "W", "Ir", "Ir", "Ir", "Ir", "W", "Ir", "W", "Ir", "Ir", "W", "W", "Ir", "Ir", "Ir", "Ir", "Ir", "Ir", "Ir", "Ir", "Ir", "Ir", "Ir", "Ir", "W", "W", "W", "W", "Ir", "Ir", "Ir", "Ir", "Ir", "Ir", "Ir", "Ir", "Ir", "Ir", "Ir", "Ir", "W", "W", "W", "W", "Ir", "Ir", "Ir", "Ir", "Ir", "Ir", "Ir", "Ir", "Ir", "Ir", "Ir", "Ir", "W", "W"], "cartesian_positions_angstrom": [[-1.116, 12.374, -14.725], [-1.146, 5.619, -14.622], [3.056, 9.0, -14.733], [-5.326, 8.979, -14.617], [5.122, 7.321, -14.694], [0.998, 3.973, -14.694], [-3.174, 7.347, -14.681], [0.9, 10.615, -14.679], [-2.855, 10.076, -14.381], [1.355, 6.717, -14.351], [-6.955, 6.794, -14.281], [-4.929, 5.053, -14.25], [-2.764, 3.422, -14.282], [-0.732, 1.691, -14.235], [3.494, 5.089, -14.339], [-0.736, 8.418, -14.308], [3.336, 7.332, -12.697], [-0.874, 10.694, -12.71], [1.294, 2.142, -12.615], [-0.746, 3.904, -12.577], [-2.915, 5.516, -12.595], [-4.953, 7.22, -12.593], [1.256, 8.998, -12.474], [3.736, 3.272, -12.347], [3.738, 10.006, -12.356], [7.884, 6.617, -12.351], [-0.291, 6.584, -12.292], [1.63, 11.701, -12.334], [5.845, 8.375, -12.303], [5.361, 5.617, -12.269], [1.795, 4.945, -12.25], [-2.401, 8.423, -12.26], [-2.772, 10.406, -10.896], [-0.432, 8.363, -10.811], [-3.488, 6.882, -10.765], [3.357, 6.095, -10.742], [2.218, 10.187, -10.66], [0.071, 4.96, -10.629], [6.454, 6.951, -10.567], [-6.834, 6.936, -10.442], [-2.654, 3.646, -10.401], [2.249, 2.789, -9.978], [-2.157, 4.132, -7.955], [2.137, 4.063, -7.773], [-2.004, 10.891, -7.863], [-6.247, 6.94, -7.802], [2.09, 11.198, -7.626], [2.193, 6.555, -7.724], [6.315, 6.55, -7.667], [-2.068, 6.609, -7.595], [-0.056, 3.402, -6.641], [-0.066, 0.892, -6.567], [-4.259, 3.415, -6.635], [4.21, 7.609, -6.68], [4.341, 3.412, -6.603], [-4.094, 7.643, -6.593], [0.061, 10.202, -6.655], [0.084, 7.558, -6.71], [4.17, 6.781, -4.214], [4.17, 4.226, -4.214], [0.0, 6.781, -4.214], [0.0, 4.226, -4.214], [0.0, 0.003, -4.214], [0.0, 11.004, -4.214], [-4.17, 6.781, -4.214], [-4.17, 4.226, -4.214], [2.085, 3.392, -3.01], [-6.256, 7.615, -3.01], [-2.085, 3.392, -3.01], [6.256, 7.615, -3.01], [-2.085, 10.169, -3.01], [-2.085, 7.615, -3.01], [2.085, 10.169, -3.01], [2.085, 7.615, -3.01], [6.256, 6.781, -0.602], [-2.085, 11.004, -0.602], [2.085, 6.781, -0.602], [2.085, 4.226, -0.602], [-6.256, 6.781, -0.602], [2.085, 11.004, -0.602], [-2.085, 6.781, -0.602], [-2.085, 4.226, -0.602], [4.17, 3.392, 0.602], [-4.17, 7.615, 0.602], [0.0, 3.392, 0.602], [0.0, 0.837, 0.602], [0.0, 10.169, 0.602], [0.0, 7.615, 0.602], [-4.17, 3.392, 0.602], [4.17, 7.615, 0.602], [0.0, 0.003, 3.01], [0.0, 11.004, 3.01], [4.17, 6.781, 3.01], [4.17, 4.226, 3.01], [-4.17, 6.781, 3.01], [-4.17, 4.226, 3.01], [0.0, 6.781, 3.01], [0.0, 4.226, 3.01], [-2.085, 10.169, 4.214], [-2.085, 7.615, 4.214], [2.085, 3.392, 4.214], [-6.256, 7.615, 4.214], [2.085, 10.169, 4.214], [2.085, 7.615, 4.214], [-2.085, 3.392, 4.214], [6.256, 7.615, 4.214], [-6.18, 6.81, 6.664], [1.942, 11.005, 6.709], [6.416, 6.729, 6.578], [-2.08, 10.962, 6.713], [-2.21, 6.81, 6.571], [-2.336, 4.276, 6.507], [2.156, 6.663, 6.568], [1.997, 4.156, 6.707], [4.034, 9.935, 7.599], [0.066, 1.11, 7.634], [-0.076, 9.999, 7.941], [0.004, 7.512, 7.621], [-4.224, 10.211, 7.89], [4.29, 7.404, 7.764], [-4.138, 7.664, 7.964], [-0.255, 3.762, 8.002], [-0.553, 6.288, 9.772], [0.178, 1.079, 10.076], [-2.152, 4.132, 10.137], [4.818, 7.155, 10.237], [3.85, 9.741, 10.286], [-3.448, 7.143, 10.378], [4.399, 3.959, 10.572], [-5.976, 5.796, 10.638], [1.978, 7.194, 10.721], [-0.412, 9.124, 10.754], [-1.046, 12.155, 10.917], [0.9, 3.636, 11.06], [2.69, 10.728, 12.093], [6.833, 7.364, 12.178], [-1.41, 7.489, 12.181], [0.763, 5.787, 12.256], [-3.403, 9.246, 12.303], [2.823, 4.089, 12.306], [5.04, 9.257, 12.341], [0.814, 12.601, 12.373], [5.255, 5.188, 12.557], [1.131, 8.595, 12.49], [-0.919, 10.418, 12.602], [-0.926, 3.596, 12.598], [-5.122, 6.966, 12.6], [3.225, 6.846, 12.632], [1.155, 1.852, 12.578], [-3.015, 5.229, 12.641], [3.165, 9.086, 14.237], [1.103, 10.822, 14.274], [5.218, 7.388, 14.292], [-1.026, 12.492, 14.338], [-3.091, 7.429, 14.271], [-5.158, 9.103, 14.236], [-1.001, 5.761, 14.213], [1.11, 4.066, 14.351], [-0.608, 8.578, 14.617], [-2.656, 10.279, 14.679], [1.488, 6.876, 14.682], [-4.781, 5.156, 14.523], [-2.703, 3.483, 14.659], [-0.615, 1.781, 14.556], [3.567, 5.186, 14.676], [-6.878, 6.893, 14.664], [1.381, 8.981, 16.369], [5.557, 5.606, 16.39], [-2.79, 5.608, 16.369], [1.379, 2.222, 16.363], [-0.667, 10.71, 16.38], [3.499, 7.33, 16.381], [-4.873, 7.296, 16.363], [-0.71, 3.902, 16.368], [3.868, 10.12, 16.691], [8.053, 6.753, 16.716], [1.783, 11.829, 16.71], [5.947, 8.434, 16.692], [-0.326, 6.712, 16.702], [3.852, 3.309, 16.706], [-2.395, 8.42, 16.689], [1.773, 5.041, 16.727], [-4.549, 5.483, 18.422], [-0.386, 2.104, 18.423], [-0.383, 8.865, 18.43], [3.785, 5.477, 18.44], [-6.633, 7.188, 18.433], [-2.473, 3.798, 18.433], [-2.478, 10.571, 18.435], [1.696, 7.19, 18.438], [-2.063, 6.631, 18.775], [2.091, 3.228, 18.775], [-4.169, 8.319, 18.771], [-0.009, 4.924, 18.77], [2.069, 9.986, 18.771], [6.24, 6.596, 18.778], [0.006, 11.704, 18.78], [4.175, 8.324, 18.778], [-2.162, 8.769, 20.532], [1.999, 5.376, 20.536], [-6.322, 5.359, 20.492], [-2.167, 1.956, 20.471], [4.094, 3.718, 20.507], [-0.058, 7.098, 20.514], [-0.085, 0.273, 20.497], [-4.253, 3.674, 20.494], [0.316, 9.89, 20.833], [4.484, 6.497, 20.844], [-1.777, 11.588, 20.839], [2.404, 8.214, 20.847], [-3.863, 6.478, 20.843], [0.285, 3.084, 20.831], [-5.936, 8.18, 20.833], [-1.767, 4.824, 20.842]]}}], "notes_on_the_results": {"notes": ["in cell 2 the two interfaces together are rich in the semiconductor's anions, as the search could choose among a face's endings and add atoms; a real contact with fewer to draw on could have another barrier", "at electron barriers under 0.18 eV the Fermi level is inside r²SCAN's own conduction band, whose electrons may hold the barrier up", "the search could add or remove atoms at the chemical potentials given, as if from a reservoir, and the interface energy includes what that gained; had the two crystals been their only source, with pure elements left over, the same cells would give 1.96 J/m², or less if those elements reacted in turn", "the calculated gap is 0.2 to 0.4 eV narrower than the measured one"]}, "run_times": ["structure search with the learned potential PET-MAD, 3 runs (207 to 252 atoms): 1,344 to 1,602 s each on 16 vCPUs (AMD EPYC).", "r²SCAN relaxation in our DFT code, 2 runs (207 to 214 atoms): 347 to 415 s each on 60 vCPUs (AMD EPYC).", "r²SCAN single point in our DFT code (207 atoms): 1,162 s on 60 vCPUs (AMD EPYC).", "r²SCAN single point in our DFT code (214 atoms): 504 s on 60 vCPUs (AMD EPYC)."]}